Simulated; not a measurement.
{"film": "amorphous In–Ga–Sn oxide (In:Ga:Sn = 4:1:1)", "defect": "one added H", "series": "Added H atoms in amorphous In–Ga–Sn oxide (In:Ga:Sn = 4:1:1), from site to site", "method": "Plane-wave PAW DFT in our DFT code, at the one k-point (¼, ¼, ¼) and at the film's own fixed lattice. r²SCAN found the structures, with the middle of a smooth cutoff at 330 eV in the searches and then at 540 eV. HSE06, DD-PBE0 and HISS are single points at those structures, at 510 eV. DD-PBE0 has 1/ε∞ = 0.254 of exact exchange, by the film's calculated ε∞, and HISS is a double range-separated hybrid. An even number of electrons was relaxed without spin, and then tested for a lower magnetic state in r²SCAN, but in the hybrids only at saddles with a narrow gap. \"HSE06, relaxed\" is no single point, but has each structure converged again in HSE06. At each charge DFT relaxed starting structures about the site, and for a full shell that stayed there a learned potential proposed more. The lowest form at the site was taken, which needn't be the lowest in the cell. Where hops were searched, it then settled, step by step, into any lower minimum that it reaches with its electrons kept, either over less than 0.2 eV or, if that minimum is no hop away, by a way no higher than its lowest hop. Values are for the settled form unless they say otherwise. H was searched throughout one sphere, of radius 3.5 Å about an O, so its forms lie at different places. At +1 it's a hydroxyl. At −1 it was searched as H⁻ on metal, and separately as a hydroxyl beside two electrons that metals trap within 4.2 Å of the H, and a level takes the lower of those in each method unless it says otherwise. That second search mostly began by drawing two metals together as the O between them made way, or by making room for a lone pair on any Sn, Sb or Ge. It had no learned potential, hops or settling, so how fast its form arises is unknown, and charge 0 wasn't started from it. A formation energy has the Fermi level at the conduction edge, counts O from ½O₂ and H from ½H₂ at rest, and has Kumagai and Oba's correction for a charge's images. A level (q/q′) is the Fermi level at which those charges tie. Levels are counted from the same method's conduction edge in the perfect cell, with its atoms at rest, so a negative one is in the gap and a positive one in the band. That edge is at Γ, from a 2×2×2 mesh. Electrons that spread over more than a quarter of the atoms are the band's, and give no value. Atoms' shares and charges, lengths and harmonic wavenumbers are r²SCAN's. A free energy adds the ideal gas and three modes for each atom that comes or goes, and no other change in the film's vibrations or edges. To see whether the glass itself had relaxed, each full shell's form was undone, with any missing O put back in the best of up to 25 holes. A form one hop away wasn't, and may include such a gain. It's the end of one of the lowest few hops, and others may end lower. A metal counts as bonded to O and to H within 2.65 and 2.45 Å for In, 2.35 and 2.2 Å for Ga and 2.6 and 2.35 Å for Sn. A bond to O is broken or made if it passes that by 0.15 Å on both sides. Coordinates are in Å from the O, the vacant site, the H or the middle of two H.", "film's_making": "The film is modelled by 6 cubic and periodic cells of 155 atoms, with no surface and no hydrogen of their own. They're fully oxidised (In at +3, Ga at +3, Sn at +4), so no cation dopes them, and they have no carriers. A learned potential cooled each from a melt, at 30 K/ps from 1,900 to 700 K, at no pressure. Its cations began mixed at random, and cells so small can't show whether they would separate. r²SCAN relaxed the cells to zero pressure, though a cube keeps a shear stress, mostly of 1 to 2 GPa, and aged them: it put a vacancy (neutral, and +2) or a proton at each O, or a hydride beside each metal atom, relaxed, undid that and relaxed again, and kept forms that were over 0.04 eV lower with no O–O or metal–metal bond. A wider search can still find lower ones. A sputtered or ALD film isn't made so, and its structure may differ.", "known_errors": "A random sample of defects was repeated, across some tens of amorphous oxides of In or Sn with various other cations. At the same structures, 34 r²SCAN levels differed in VASP by 0.03 eV, and 70 formation energies by 0.05 (root mean squares; 2 and 4% of the gap). From each method's conduction edge, 136 levels lay on average 0.53 eV higher in r²SCAN than in the RPA with G₀W₀'s edge, and 0.38 higher in HSE06 (20 and 14% of G₀W₀'s gap). DD-PBE0's and HISS's differed from the RPA's by 2 and 4% of it (root mean squares), though their gaps are 19 and 23% wider. None of those was a one-electron level, or that of a hydroxyl's own search. At 16 sites in ten oxides with other cations than In, Ga and Zn, about 50% more starts were added to r²SCAN's search for a hydroxyl at −1. Fourteen kept their energy within 0.05 eV. One came out 0.09 eV higher, and one 0.74 lower, which lowers its level by about a third of r²SCAN's gap. The following tests are of the same methods in amorphous In–Ga–Zn oxides. At 34 sites r²SCAN's search was repeated with twice the effort and another seed. Of their 60 forms, 49 kept their energy within 0.05 eV. Seven came out lower, by up to 0.4 eV (about 30% of r²SCAN's gap), and four higher, by up to 0.75. Forms in five compositions were relaxed again in cells eight times as large, in r²SCAN at the lower cutoff and with no new search. Some bare vacancies then gave their electrons to the band, and fell by 0.4 to 1.5 eV (30% of r²SCAN's gap or more), so the small cell can hold forms that a film wouldn't. They were all three neutral ones whose filled level lay within 0.3 eV of the conduction edge, three of 13 from there to 0.7, and seven of nine at +1 within 0.6, but none of 13 deeper forms. With electrons kept at the defect, 39 levels moved by 0.05 eV (root mean square; 4% of that gap), and 81 formation energies by 0.06, but 20 others, in which more than five atoms move over 0.5 Å, by 0.18 (15%). Those tests were made before the hydroxyl was searched at −1. With about twice the starts its energy stayed within 0.05 eV at 17 of 24 sites, fell at six, by up to 0.3 eV (about 25% of r²SCAN's gap), and rose at one, by 0.4. A site then also starts from the whole cell's other minima, which lowered about one in eight, by a median of 0.3 eV and up to 1.2. Others may be missed by as much. In cells eight times as large, 20 forms with two electrons trapped beside one H were relaxed again too. Five of the nine whose filled level lay over r²SCAN's conduction edge or within 0.3 eV of it gave them to the band, but none of 11 deeper ones. With their electrons kept, their levels moved by 0.05 eV (root mean square; 3% of r²SCAN's gap). With the hydroxyl, 13 r²SCAN levels differed in VASP by 0.02 eV (2% of the gap), and 11 lay on average 0.57 eV over the RPA's, HSE06's 0.36 over, DD-PBE0's 0.04 under and HISS's 0.06 over (19, 12, 1 and 2% of G₀W₀'s gap). The correction for images puts its whole charge at the H, which by a model of two point charges lowers its level by about 0.02 eV.", "lab_check": "Nothing that this method gives for defects in this film has been checked against measurements. Against six measured amorphous oxides with Sn or Mg, HSE06's gaps were on average 31% too narrow, and HISS's and DD-PBE0's 12 and 15% off (root mean squares). What follows is of the same method in oxides of In, Ga and Zn alone. We found no measured thermodynamic level or formation energy of this defect in an amorphous film, so those and their trends with composition are unchecked. r²SCAN and HSE06 make H a shallow donor in crystalline ZnO, In₂O₃ and β-Ga₂O₃, as H or muonium is observed to be, while DD-PBE0 and HISS put its (+1/−1) level 0.3 eV under β-Ga₂O₃'s conduction edge. In dense amorphous InGaZnO₄ each method makes the lowest H⁺ stabler than the lowest H⁻ up to the conduction edge, in all eight cells, and in HSE06 no neutral atom was stable at any of 58 sites, as measured carriers and muons imply. A hydroxyl beside two trapped electrons, which was searched after that check, is stabler than the cell's lowest H⁺ at the edge in one of them in DD-PBE0 and HISS, and in none in r²SCAN or HSE06. With no bar set, H⁻'s filled level there (at the 50 or so sites where it stood out from the valence band) was on average 27% shallower in HSE06 than a measured state that grows with H but may be OH's, and 3 to 6% deeper in HISS and DD-PBE0. Five of hydrogen's harmonic wavenumbers in crystalline ZnO and In₂O₃ were 5.3% from measured ones in r²SCAN (root mean square, with the stretches' anharmonicity taken out), which just misses our bar of 5%. HSE06's gap of amorphous InGaZnO₄ is 21% under measured ones, and DD-PBE0's and HISS's are 8 to 9% over.", "cell": {"atoms": "In40 Ga10 Sn10 O95", "side_Å": 12.67, "film's_density_g/cm³": 6.61}, "site": "cell 4, site 88, an O that was chosen at random, apart from its cell's others", "cell's_gap_eV": {"r²SCAN": 1.07, "HSE06": 2.01, "DD-PBE0": 2.74, "HISS": 2.92, "HSE06, relaxed": 2.08}, "calculated_static_permittivity_in_the_correction": 15.8, "charges": [{"charge": "+1", "starting_structures": "55, of which 13 went to another place or bonding", "hydrogen_is": "a hydroxyl", "hydrogen": [{"nearest_O_Å": 1.003, "next_O_Å": 1.63, "between_those_O_Å": 2.62, "nearest_O's_metals": "Ga at 1.83 Å (4 O), In at 2.13 Å (5 O)", "Bader_charge_e": 0.64}], "from_the_chosen_site_Å": 3.96, "film's_change": {"furthest_move": "In by 2.28 Å", "move_over_0.5_Å": "2 In", "bonds_broken": "4 In–O", "bonds_made": "4 In–O"}, "atoms_within_3.5_Å_xyz": "H 0.00 0.00 0.00; O -0.41 -0.91 0.10; O 0.70 1.38 -0.52; Ga -2.23 -0.83 0.29; In 1.07 -2.20 -0.74; O -2.57 1.00 0.26; In -1.23 2.55 -0.36; O 2.69 -0.96 -0.07; Sn 1.00 1.48 -2.57; In 2.32 2.04 0.52; O 0.52 -0.49 -3.06; O -0.33 2.91 1.48; O 0.33 0.11 3.30; O -0.94 2.15 -2.38; O -0.64 -2.75 -2.00", "H's_wavenumbers_cm⁻¹": [2961, 1282, 812], "formation_energy_eV": {"r²SCAN": -1.36, "HSE06": -1.14, "DD-PBE0": -0.82, "HISS": -0.67, "HSE06, relaxed": -1.1}, "of_which_the_images'_correction_in_r²SCAN_eV": 0.07, "to_add_for_a_free_energy_eV": {"for its H, against 0.05 bar of H₂": {"100 °C": 0.43}}}, {"charge": "0", "searched_without": "any start from the hydroxyl beside trapped electrons, which with one electron may be a form too, and the lowest", "starting_structures": "2, of which 2 gave electrons to the conduction band", "no_form": "r²SCAN found none here, and the hybrids weren't tried."}, {"charge": "−1", "searched_as": "H⁻ on metal", "starting_structures": "45, of which 5 went to another place or bonding and 13 gave electrons to the conduction band", "hydrogen_is": "H on metal", "hydrogen": [{"nearest_O_Å": 2.501, "its_metals": "In at 1.88 Å (5 O), In at 1.97 Å (5 O)", "Bader_charge_e": -0.4}], "from_the_chosen_site_Å": 2.58, "film's_change": {"furthest_move": "O by 0.35 Å", "bonds_made": "1 In–O"}, "atoms_within_3.5_Å_xyz": "H 0.00 0.00 0.00; In -0.06 0.92 1.64; In 1.39 -1.38 0.15; O 0.52 -1.24 2.11; O -1.82 -1.78 0.27; O 2.63 0.44 0.08; O 0.64 2.57 0.43; O -0.02 1.24 -2.44; O 1.59 -1.39 -1.95; O -2.59 1.15 -0.70; O -1.96 0.15 2.27; Ga -1.82 1.42 -2.38; In 1.45 2.56 -1.63; In -3.28 -0.28 0.72", "H's_wavenumbers_cm⁻¹": [1279, 1097, 762], "highest_filled_Kohn–Sham_level_with_over_8%_on_H,_where_near_or_over_the_valence_edge_eV": {"r²SCAN": -0.82, "HSE06": -1.61, "DD-PBE0": -2.32, "HISS": -2.37, "HSE06, relaxed": -1.71}, "formation_energy_eV": {"r²SCAN": 1.48, "HSE06": 1.41, "DD-PBE0": 1.09, "HISS": 1.07, "HSE06, relaxed": 1.3}, "of_which_the_images'_correction_in_r²SCAN_eV": 0.08, "a_lower_form_one_hop_away": {"hop": "H moves among the metals", "barrier_in_r²SCAN_eV": 1.27, "formation_energy_eV": {"r²SCAN": 1.34, "HSE06": 1.25, "DD-PBE0": 0.92, "HISS": 0.83, "HSE06, relaxed": 1.21}}, "to_add_for_a_free_energy_eV": {"for its H, against 0.05 bar of H₂": {"100 °C": 0.31, "250 °C": 0.43}}}, {"charge": "−1", "searched_as": "a hydroxyl beside two trapped electrons", "starting_structures": "103, of which 71 gave electrons to the conduction band, 12 went to another place or bonding and 4 trapped their charge elsewhere in the film", "hydrogen_is": "a hydroxyl", "hydrogen": [{"nearest_O_Å": 0.979, "next_O_Å": 1.75, "between_those_O_Å": 2.73, "nearest_O's_metals": "In at 2.15 Å (6 O), In at 2.16 Å (6 O)", "Bader_charge_e": 0.6}], "trapped_electrons": {"of_the_highest_filled_level": "In with 3 O has 22% (and gains 0.62 e), In with 4 O has 7% (and gains 0.21 e)", "closest_of_those_metals": "In–In at 3.31 Å, against 3.42 in the perfect film"}, "from_the_chosen_site_Å": 2.94, "film's_change": {"furthest_move": "O by 1.98 Å", "move_over_0.5_Å": "1 O", "bonds_broken": "3 In–O", "bonds_made": "2 In–O"}, "atoms_within_3.5_Å_xyz": "H 0.00 0.00 0.00; O -0.10 -0.52 0.82; O 0.17 0.98 -1.44; Ga -1.63 1.27 -1.51; In 1.70 -1.69 1.07; O -2.43 1.00 0.17; In 0.19 0.68 2.58; O 1.90 -1.61 -1.05; O 0.84 2.31 1.34; In 1.66 2.37 -0.71; In 1.55 -0.24 -2.57; O 2.82 0.21 1.02; O -0.90 -2.71 -1.93; O 0.77 -1.48 3.03", "H's_wavenumbers_cm⁻¹": [3414, 997, 924], "trapped_electrons'_Kohn–Sham_level_eV": {"r²SCAN": 0.18, "HSE06": -0.16, "DD-PBE0": -0.79, "HISS": -0.45, "HSE06, relaxed": -0.46}, "formation_energy_eV": {"r²SCAN": 1.14, "HSE06": 1.16, "DD-PBE0": 0.87, "HISS": 1.22, "HSE06, relaxed": 1.07}, "of_which_the_images'_correction_in_r²SCAN_eV": 0.06, "to_add_for_a_free_energy_eV": {"for its H, against 0.05 bar of H₂": {"100 °C": 0.45}}, "relaxed_at_+1,_in_r²SCAN_at_the_lower_cutoff": {"over_the_form_given_at_+1_eV": 1.45, "film's_furthest_atom_from_its_first_place_Å": 1.82}}], "level_(+1/−1)_from_the_conduction_edge_eV": {"r²SCAN": 1.25, "HSE06": 1.15, "DD-PBE0": 0.85, "HISS": 0.87, "HSE06, relaxed": 1.09}, "that_level_with_each_form_at_−1_eV": {"searched as H⁻ on metal": {"r²SCAN": 1.42, "HSE06": 1.28, "DD-PBE0": 0.96, "HISS": 0.87, "HSE06, relaxed": 1.2}, "searched as a hydroxyl beside two trapped electrons": {"r²SCAN": 1.25, "HSE06": 1.15, "DD-PBE0": 0.85, "HISS": 0.95, "HSE06, relaxed": 1.09}}, "that_level_with_the_lower_forms_one_hop_away_eV": {"r²SCAN": 1.25, "HSE06": 1.15, "DD-PBE0": 0.85, "HISS": 0.75, "HSE06, relaxed": 1.09}, "stable_charge_at_the_conduction_edge,_before_any_hop": {"r²SCAN": "+1", "HSE06": "+1", "DD-PBE0": "+1", "HISS": "+1", "HSE06, relaxed": "+1"}, "those_methods_agree_on_it": true, "notes": ["At charge +1, it settled outside the places or the bonding that were searched, and the values are for where it went.", "At charge +1, the film doesn't go back once the defect is undone, but in r²SCAN stays 0.53 eV over where it began.", "In the second form at −1, in r²SCAN and HSE06, the highest filled level lies over the conduction edge or within 0.3 eV of it, so in a larger cell the band may take its electrons."], "note_on_the_runs": "A run of rough relaxations has up to four, with the time of all and the steps of the longest.", "run_times": ["rough r²SCAN relaxations of a search, in our DFT code, 62 runs (155 to 156 atoms): 52 to 2,106 s each on 4 vCPUs (AMD EPYC, AMD EPYC 9755, Intel Xeon).", "relaxations with a learned potential, and not DFT, 2 runs (156 atoms): 6 s each on one shared H100.", "r²SCAN relaxation and single point, in our DFT code, 5 runs (155 to 156 atoms): 181 to 345 s each on 8 vCPUs (AMD EPYC, AMD EPYC 9755).", "single points in HSE06, DD-PBE0, HISS, with the search for lower states, in our DFT code, 4 runs (155 to 156 atoms): 37 to 49 s each on one H100.", "HSE06 relaxation and single point, in our DFT code, 4 runs (155 to 156 atoms): 21 to 25 s each on one H100.", "r²SCAN force constants by finite differences, in our DFT code, 3 runs (156 atoms): 180 to 538 s each on 8 vCPUs (AMD EPYC, AMD EPYC 9755).", "the molecule H₂ in each method, in our DFT code (2 atoms): 42 s on one H200.", "single points in r²SCAN, HSE06, DD-PBE0, HISS, with the search for lower states, in our DFT code (155 atoms): 105 s on one H100.", "single points in HSE06, with the search for lower states, in our DFT code (155 atoms): 33 s on one H100."]}